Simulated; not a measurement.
{"formula": "KAg2PS4", "space_group": "I-42m", "property": "relaxed structure and ground state", "method": {"name": "B3LYP", "program": "dft", "in_general": "The crystal is relaxed with density functional theory in a plane-wave PAW code, using B3LYP, a hybrid functional that was fitted to molecules, with a fifth of exact exchange, with spin. DFT starts from a learned potential's guess (PET-MAD or PET-OMat) where that lies near the starting structure, and from the starting structure too where the guess goes far. A few collinear magnetic orders are tried wherever a moment survives, and the relaxation keeps the starting symmetry unless such an order lowers it. All this is at 0 K, for perfectly ordered crystals, without zero-point energy, spin–orbit coupling, a Hubbard U or long-range dispersion forces. Here r²SCAN relaxes each crystal first and searches its magnetic orders. B3LYP then relaxes it again on a coarser k-mesh, and its energy is corrected to the usual mesh by the change that r²SCAN shows between the two. In HSE06, where we tested it, that leaves an error of about 2 meV per atom in an insulator, and up to 20 in a metal. Where both functionals give a crystal no moments and a gap of over 0.15 eV, and r²SCAN shows that the coarser mesh displaces its structure, that is corrected in the same way."}, "structure": {"cell": {"a": 6.679, "c": 8.862}, "sites": [["K", "2a", 0, 0, 0], ["Ag", "4d", 0, 0.5, 0.25], ["P", "2b", 0, 0, 0.5], ["S", "8i", 0.1803, 0.1803, 0.3673]], "relaxed_in": "B3LYP", "starting_structure": "a measured one from the Crystallography Open Database", "before_relaxation": {"space_group": "I-42m", "cell": {"a": 6.647, "c": 8.169}, "sites": [["K", "2a", 0, 0, 0], ["Ag", "4d", 0, 0.5, 0.25], ["P", "2b", 0, 0, 0.5], ["S", "8i", 0.1813, 0.1813, 0.3602]]}}, "values": {"volume_Å3_per_atom": 24.71, "density_g_per_cm3": 3.48, "formation_energy_eV_per_atom": -0.606, "band_gap_eV": 2.68, "least_direct_gap_eV": 3.47, "magnetic_order": "none"}, "measured": ["Measured at an unlisted temperature: a = 6.647 Å and c = 8.169 Å (Wu and Bensch, Journal of Solid State Chemistry, 2008; COD 1509658). The relaxed volume is 9.5% larger. In the measured cell, the relaxed fractional coordinates put every atom within 0.06 Å of its measured place."], "notes_on_the_results": {"notes": ["Relaxed KAg₂PS₄: space group I-42m, 8 atoms in the primitive cell, 24.71 Å³ per atom, 3.48 g/cm³", "Neighbours: K has 8 S (4 at 3.24 and 4 at 3.67 Å) [distorted KS₈ triangular dodecahedron]. Ag has 4 S at 2.66 Å [AgS₄, with angles of 99 and 134°]. P has 4 S at 2.07 Å. S has 1 P at 2.07 Å, 2 Ag at 2.66 Å and 2 K at 3.24 and 3.67 Å.", "Formation energy: −0.606 eV per atom, from bcc K (space group Im-3m), fcc Ag (space group Fm-3m), black P (space group Cmce; measured enthalpies start from red P or else from white P, which lies higher) and orthorhombic S₈ (space group Fddd).", "Magnetism: no moments.", "r²SCAN had relaxed the crystal to 22.67 Å³ per atom.", "Band gap (B3LYP): 2.68 eV, indirect, from the zone-boundary point k = (0, 0, 1) to Γ. The least direct gap is 3.47 eV, at Γ. On this structure r²SCAN's gap is 1.72 eV, and its least direct gap is 2.46 eV. Here k is in the reciprocal axes of the conventional cell."]}, "run_times": {"this_calculation": ["r²SCAN single point, 4 runs (8 atoms): from 4 s (3×3×3 k-mesh) to 27 s (192 k-points) on 4 vCPUs, summing to 64 s.", "r²SCAN relaxation (8 atoms, 75 k-points, 5 steps): 10 s on 4 vCPUs (Intel Xeon).", "B3LYP relaxation, 2 runs (8 atoms, 3×3×3 k-mesh): 10 s (2 steps) and 34 s (7 steps) on 16 vCPUs.", "r²SCAN single point with band energies, 2 runs (8 atoms, 75 k-points): 5 s (bands at 12 k-points) and 14 s (bands at 59 k-points) on 4 vCPUs.", "B3LYP single point with band energies (8 atoms, 75 k-points, bands at 4 k-points): 23 s on 16 vCPUs (AMD EPYC).", "Together these used 24 vCPU-minutes."]}}